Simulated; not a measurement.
{"material": "amorphous SiO₂/largely crystalline HfO₂ with an oxide layer of 50% Nb and 50% Zr", "family": "dipole layers between amorphous silica and largely crystalline hafnia", "design": {"dopant": "Nb", "codopant": "Zr", "share": 50}, "added_cations_1e14_per_cm2": {"Nb": 3.63, "Zr": 3.63}, "method": "Learned potentials made this structure. NEP89 quenched the two films, and PET-MAD relaxed them, and then, with every mass set to 25 u, melted the middle of the stack at 5000 K, held it at 3200 K for 4.5 ps, cooled it to 1400 K in 9 ps and then to 100 K, and relaxed it. r²SCAN at 500 eV (PAW, Γ point, dipole correction) then relaxed it for up to 12 steps, towards 0.12 eV/Å. Atoms tagged 0 stayed where the potentials put them, and those tagged 2 moved as one body. The undoped stacks' and crystalline oxides' values were calculated beforehand in the DFT code, with the same PAW files. A threshold shift is the vacuum step of a blank, which is the same stack with a layer of HfO₂, less this stack's.", "check_against_measurements": "This method missed its check: for six elements, differences between mean shifts were 0.32 V off, where 0.25 was allowed and predicting no change gives 0.44. That supports a large change's direction, and not its size. The other quantities are unchecked. No measured shift was compared for Nb. No measured shift was compared for Zr.", "limits": "There is no silicon channel, gate metal or fixed charge, and the layer was put at the interface by hand. The potentials have no explicit long-range electrostatics. PET-MAD's energies favour large dipoles more than r²SCAN's do, so it probably exaggerates differences between layers. The slab's free faces can set its gap. The melt's height is fixed by an assumed volume for each oxide, which the added thickness mostly repeats.", "note": "This is one small glass. Its step scatters from glass to glass by 0.6 to 1.2 V, depending on the layer, so only the mean of many is a prediction. A state's shares are as the DFT code divides it among the atoms, and another division would give other shares.", "zero_of_the_shifts": "The blank only adds HfO₂ to HfO₂, which should shift nothing, yet its vacuum step lies 0.26 ± 0.05 V from that of the stack with no layer, for an unknown cause. So the zero of these shifts is unsure by about that much, and those from the blank were mostly more negative than the measured ones. This layer's mean shift is negative from the blank and positive from the stack with no layer, so the calculation doesn't show which way it moves a threshold.", "threshold_shift_of_all_cells_V": {"mean": -0.132, "standard_error": 0.067, "cells": 126, "mean_from_the_stack_with_no_layer": 0.133}, "r2SCAN": {"vacuum_step_hafnia_less_silica_eV": -1.728, "slab_gap_eV": 3.801, "highest_filled_state_shares": {"Si": 0.01, "O": 0.95, "Hf": 0.02, "Nb": 0.01, "Zr": 0.01}, "lowest_empty_state_shares": {"Si": 0.01, "O": 0.32, "Hf": 0.02, "Nb": 0.45, "Zr": 0.2}, "threshold_shift_V": -0.113, "largest_force_left_eV_per_angstrom": 0.1, "dopants": {"Nb": {"effective_coordination_number": 4.2, "oxygen_bond_angstrom": 1.903, "share_of_its_oxygens_on_Si": 0.28, "share_of_its_oxygens_on_Hf": 0.33}, "Zr": {"effective_coordination_number": 5.31, "oxygen_bond_angstrom": 2.085, "share_of_its_oxygens_on_Si": 0.32, "share_of_its_oxygens_on_Hf": 0.41}}, "Si_O_Si_bridges": 39, "oxygens_on_one_Si": 18, "O_O_bonds": 0}, "structure_from_the_learned_potentials": {"cell_angstrom": [10.5, 10.5, 30.0], "elements": "Si O O O O Si Si O O O Si O Si O O Si Si O Si Si O O O O O O O Si O O Si O O O O O O O Si O Si Si O O Si O Si O O O O Si O O O O Si O O O Si O O Si O O Si O O Si Si Si O O O O Hf O O Hf Hf O O O O O Hf O O O O O Hf O O O Hf O O O O O O Hf O O Hf Hf Hf O O O O O Hf O O Hf Hf Hf O O Hf O O Hf O O O O Hf Hf O O Hf O Hf O Hf Hf O Hf Hf O Nb O O O O O O O O O O Nb Zr O Zr O O Nb O Zr Zr O O O O Nb", "tags": "11111010010010001101010101001101001111001001101010010010000111100101101111211121121112111212112221221111212212122111111222222121212211222212222211111111111111111111111111", "positions_angstrom": [[5.798, 7.639, 13.486], [6.75, 10.104, 11.213], [2.638, 7.901, 11.28], [7.13, 0.776, 13.452], [5.984, 6.465, 14.615], [1.683, 9.349, 6.142], [9.116, 6.938, 9.786], [3.358, 4.165, 8.737], [4.925, 0.256, 5.899], [8.008, 7.982, 10.292], [9.61, 0.079, 6.326], [5.833, 0.377, 8.366], [3.524, 2.182, 11.691], [0.012, 7.313, 9.018], [5.95, 8.423, 5.57], [5.747, 9.278, 8.636], [8.595, 2.341, 10.25], [1.958, 0.408, 19.247], [7.364, 8.308, 6.414], [6.438, 0.999, 12.026], [2.105, 6.207, 7.985], [6.07, 4.512, 16.347], [8.967, 1.576, 6.148], [9.38, 9.688, 14.567], [4.511, 8.769, 7.69], [5.124, 8.689, 10.042], [7.072, 8.589, 7.997], [4.584, 9.181, 6.096], [9.128, 3.843, 10.574], [1.908, 1.813, 11.839], [1.116, 0.447, 8.447], [3.441, 3.497, 12.634], [8.209, 4.13, 6.838], [3.106, 8.949, 5.418], [9.184, 9.408, 11.94], [0.409, 7.857, 13.169], [7.231, 2.101, 11.107], [4.826, 1.289, 12.153], [8.014, 2.541, 7.07], [8.266, 6.064, 8.738], [9.119, 6.943, 17.566], [0.682, 6.831, 7.613], [0.907, 7.991, 6.535], [9.844, 1.437, 10.82], [7.729, 8.885, 11.596], [1.533, 2.036, 8.432], [10.161, 9.313, 13.219], [8.243, 2.182, 8.642], [1.627, 5.418, 10.506], [2.145, 10.183, 7.453], [6.48, 2.259, 6.662], [0.754, 0.772, 11.326], [10.131, 0.107, 7.883], [10.202, 5.732, 6.957], [0.262, 4.548, 12.731], [7.892, 6.78, 6.245], [8.597, 5.654, 7.189], [3.987, 2.076, 7.472], [8.492, 9.428, 6.006], [9.717, 6.264, 11.175], [9.668, 3.017, 16.055], [4.001, 6.322, 9.816], [7.253, 8.024, 12.881], [5.31, 1.259, 7.103], [0.48, 10.253, 5.448], [3.682, 2.089, 10.08], [3.064, 2.584, 8.67], [1.26, 10.464, 9.994], [4.929, 7.198, 12.199], [2.675, 5.5, 9.305], [4.203, 7.578, 10.796], [9.382, 4.779, 11.87], [3.987, 2.837, 20.446], [5.542, 0.93, 15.792], [1.999, 9.392, 22.768], [5.553, 0.148, 18.997], [7.361, 9.682, 18.767], [1.647, 5.168, 15.497], [8.998, 9.392, 22.766], [3.656, 9.705, 19.075], [2.0, 7.039, 20.37], [3.749, 9.066, 24.58], [5.527, 5.74, 18.822], [0.209, 8.086, 20.565], [0.122, 0.231, 20.942], [1.995, 1.419, 22.566], [7.782, 0.22, 15.237], [0.013, 6.938, 16.77], [0.087, 2.795, 20.479], [5.498, 4.14, 22.766], [7.256, 2.677, 20.184], [8.999, 4.144, 22.77], [5.57, 6.774, 20.504], [3.324, 0.346, 17.227], [3.748, 1.373, 24.521], [0.247, 6.625, 24.531], [3.75, 0.005, 23.05], [9.248, 5.804, 18.784], [7.249, 6.624, 24.526], [2.0, 4.144, 22.765], [0.221, 5.547, 20.904], [7.285, 0.21, 20.953], [3.683, 5.547, 20.795], [5.62, 1.587, 20.465], [0.251, 3.814, 24.58], [8.993, 0.361, 18.927], [5.498, 7.92, 24.156], [0.247, 0.007, 23.051], [0.278, 4.311, 19.16], [7.247, 3.814, 24.582], [8.972, 4.269, 15.322], [0.248, 9.068, 24.579], [8.996, 1.42, 22.57], [3.769, 0.304, 20.909], [5.661, 6.404, 16.908], [8.054, 4.905, 12.736], [1.774, 5.778, 18.747], [8.893, 1.6, 20.524], [8.94, 6.917, 20.486], [8.998, 7.92, 24.157], [9.0, 6.671, 22.572], [3.75, 6.624, 24.528], [5.498, 2.668, 24.156], [5.496, 1.419, 22.57], [0.248, 1.374, 24.523], [2.129, 1.875, 20.508], [7.246, 9.065, 24.581], [1.964, 8.426, 18.737], [5.496, 6.667, 22.573], [9.147, 8.298, 18.545], [8.998, 2.669, 24.156], [1.997, 7.921, 24.16], [5.973, 3.181, 14.294], [7.308, 5.699, 21.008], [0.249, 5.259, 23.057], [5.499, 9.39, 22.764], [3.749, 5.258, 23.055], [7.249, 1.373, 24.527], [0.29, 9.691, 19.161], [7.249, 5.256, 23.054], [1.997, 6.671, 22.575], [1.998, 2.669, 24.152], [7.25, 0.007, 23.053], [3.748, 3.815, 24.58], [1.404, 6.653, 12.036], [2.446, 10.47, 14.876], [3.922, 8.071, 20.326], [0.578, 0.08, 17.092], [2.72, 7.926, 15.783], [2.469, 5.872, 13.217], [7.096, 8.046, 20.009], [7.314, 9.651, 16.836], [10.035, 3.376, 17.585], [0.606, 2.527, 15.297], [4.808, 8.41, 17.416], [5.018, 2.726, 15.93], [7.189, 4.682, 14.531], [2.027, 3.261, 18.933], [1.92, 3.921, 13.897], [5.223, 8.919, 14.272], [0.712, 10.43, 12.704], [1.8, 1.025, 16.165], [8.613, 1.794, 15.984], [3.762, 4.387, 18.905], [4.163, 9.543, 15.825], [7.676, 6.784, 16.891], [4.71, 2.976, 17.834], [3.686, 5.685, 17.112], [3.201, 2.756, 15.388], [1.951, 6.54, 16.663]]}, "structure_after_r2SCAN": {"cell_angstrom": [10.5, 10.5, 30.0], "elements": "Si O O O O Si Si O O O Si O Si O O Si Si O Si Si O O O O O O O Si O O Si O O O O O O O Si O Si Si O O Si O Si O O O O Si O O O O Si O O O Si O O Si O O Si O O Si Si Si O O O O Hf O O Hf Hf O O O O O Hf O O O O O Hf O O O Hf O O O O O O Hf O O Hf Hf Hf O O O O O Hf O O Hf Hf Hf O O Hf O O Hf O O O O Hf Hf O O Hf O Hf O Hf Hf O Hf Hf O Nb O O O O O O O O O O Nb Zr O Zr O O Nb O Zr Zr O O O O Nb", "tags": "11111010010010001101010101001101001111001001101010010010000111100101101111211121121112111212112221221111212212122111111222222121212211222212222211111111111111111111111111", "positions_angstrom": [[5.898, 7.69, 13.404], [6.793, 10.122, 11.195], [2.615, 7.918, 11.247], [7.22, 0.889, 13.375], [6.03, 6.514, 14.532], [1.683, 9.349, 6.142], [9.12, 6.948, 9.764], [3.358, 4.165, 8.737], [4.925, 0.256, 5.899], [8.052, 8.045, 10.202], [9.61, 0.079, 6.326], [5.833, 0.377, 8.366], [3.556, 2.161, 11.671], [0.012, 7.313, 9.018], [5.95, 8.423, 5.57], [5.747, 9.278, 8.636], [8.615, 2.36, 10.228], [2.098, 0.765, 18.928], [7.364, 8.308, 6.414], [6.476, 1.034, 11.974], [2.105, 6.207, 7.985], [6.223, 4.587, 16.314], [8.967, 1.576, 6.148], [9.355, 9.667, 14.517], [4.511, 8.769, 7.69], [5.114, 8.713, 10.046], [7.072, 8.589, 7.997], [4.584, 9.181, 6.096], [9.182, 3.856, 10.515], [1.93, 1.826, 11.84], [1.116, 0.447, 8.447], [3.504, 3.489, 12.597], [8.209, 4.13, 6.838], [3.106, 8.949, 5.418], [9.247, 9.416, 11.881], [0.427, 7.862, 13.159], [7.231, 2.147, 11.05], [4.857, 1.267, 12.124], [8.014, 2.541, 7.07], [8.266, 6.064, 8.738], [9.27, 7.16, 17.341], [0.682, 6.831, 7.613], [0.907, 7.991, 6.535], [9.847, 1.456, 10.837], [7.793, 8.908, 11.524], [1.533, 2.036, 8.432], [10.177, 9.316, 13.194], [8.243, 2.182, 8.642], [1.616, 5.413, 10.493], [2.145, 10.183, 7.453], [6.48, 2.259, 6.662], [0.759, 0.788, 11.33], [10.131, 0.107, 7.883], [10.202, 5.732, 6.957], [0.28, 4.563, 12.68], [7.892, 6.78, 6.245], [8.597, 5.654, 7.189], [3.987, 2.076, 7.472], [8.492, 9.428, 6.006], [9.713, 6.292, 11.164], [9.779, 3.062, 15.947], [4.0, 6.323, 9.832], [7.343, 7.939, 12.734], [5.31, 1.259, 7.103], [0.48, 10.253, 5.448], [3.692, 2.07, 10.066], [3.064, 2.584, 8.67], [1.258, 10.473, 9.999], [4.899, 7.274, 12.212], [2.675, 5.5, 9.305], [4.188, 7.601, 10.789], [9.405, 4.787, 11.815], [4.08, 3.141, 20.377], [5.732, 1.062, 15.752], [2.15, 9.747, 22.549], [5.69, 0.36, 18.815], [7.521, 9.946, 18.646], [1.698, 5.141, 15.448], [9.149, 9.747, 22.548], [3.791, 9.994, 18.915], [2.136, 7.334, 20.163], [3.901, 9.421, 24.362], [5.677, 5.943, 18.679], [0.343, 8.408, 20.378], [0.37, 0.61, 20.716], [2.146, 1.774, 22.348], [7.811, 0.302, 15.163], [0.182, 7.107, 16.568], [0.198, 3.136, 20.289], [5.649, 4.495, 22.548], [7.387, 2.978, 19.918], [9.15, 4.499, 22.551], [5.722, 7.069, 20.301], [3.504, 0.39, 16.996], [3.899, 1.728, 24.302], [0.398, 6.98, 24.312], [3.901, 0.36, 22.831], [9.388, 6.027, 18.567], [7.4, 6.979, 24.307], [2.151, 4.498, 22.546], [0.384, 5.866, 20.68], [7.423, 0.551, 20.733], [3.823, 5.848, 20.602], [5.725, 1.923, 20.17], [0.402, 4.169, 24.361], [9.163, 0.62, 18.753], [5.649, 8.274, 23.938], [0.399, 0.362, 22.832], [0.423, 4.585, 18.933], [7.398, 4.169, 24.363], [9.07, 4.296, 15.201], [0.399, 9.422, 24.361], [9.147, 1.775, 22.351], [3.868, 0.61, 20.68], [5.812, 6.545, 16.75], [8.058, 4.89, 12.652], [1.899, 6.091, 18.525], [9.017, 1.925, 20.296], [9.114, 7.183, 20.259], [9.149, 8.275, 23.938], [9.151, 7.026, 22.354], [3.901, 6.978, 24.31], [5.649, 3.023, 23.937], [5.647, 1.774, 22.351], [0.399, 1.728, 24.304], [2.187, 2.146, 20.296], [7.398, 9.42, 24.362], [2.12, 8.736, 18.604], [5.647, 7.022, 22.354], [9.302, 8.507, 18.335], [9.15, 3.023, 23.937], [2.149, 8.276, 23.941], [5.998, 3.255, 14.262], [7.473, 6.0, 20.797], [0.4, 5.614, 22.838], [5.65, 9.745, 22.546], [3.9, 5.612, 22.836], [7.4, 1.728, 24.308], [0.451, 9.976, 18.95], [7.4, 5.611, 22.836], [2.148, 7.026, 22.357], [2.15, 3.024, 23.934], [7.401, 0.362, 22.834], [3.899, 4.17, 24.361], [1.4, 6.661, 12.011], [2.576, 10.559, 14.671], [4.086, 8.352, 20.132], [0.71, 0.14, 16.872], [2.881, 7.945, 15.504], [2.497, 5.865, 13.163], [7.253, 8.326, 19.842], [7.38, 9.721, 16.754], [10.188, 3.482, 17.453], [0.694, 2.572, 15.144], [4.918, 8.449, 17.205], [5.145, 2.806, 15.937], [7.264, 4.725, 14.475], [2.185, 3.575, 18.769], [1.957, 3.928, 13.805], [5.503, 9.05, 14.182], [0.724, 10.451, 12.709], [1.952, 1.102, 15.981], [8.746, 1.82, 15.92], [3.97, 4.59, 18.814], [4.23, 9.531, 15.635], [7.839, 6.926, 16.657], [4.963, 3.026, 17.92], [3.836, 5.741, 16.934], [3.305, 2.802, 15.414], [2.095, 6.591, 16.46]]}, "run_times": ["melt and quench of 2 cells with the learned potential PET-MAD, 64 runs (170 atoms): 2,002 to 7,638 s each on 4 vCPUs (AMD EPYC, Intel Xeon).", "r²SCAN relaxation, 128 runs (170 atoms): 120 to 1,322 s each on 16 vCPUs (AMD EPYC, Intel Xeon).", "HSE06 single point, 4 runs (170 atoms): 693 to 792 s each on 16 vCPUs (AMD EPYC)."]}